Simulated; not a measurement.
{"formula": "Ge0.257Sr0.743Te", "space_group": "Fm-3m", "property": "random alloy", "of": {"alloy": "Ge1-xSrxTe", "x": 0.743}, "method": {"name": "r²SCAN+rVV10 on a special quasirandom cell of 70 atoms, at 0 K and without the entropy of mixing; the gap is HSE06's without spin–orbit coupling, self-consistent on one k-point, plus what a dense mesh adds in the end members, and with degenerate band edges averaged", "program": "The DFT code, and icet 4.0 for the arrangement", "known_error": "We have no test on such alloys, and in our tests on seven alloys with a gap and no moments, whose interaction parameters were between 0 and 0.25 eV, those lay 0.03 eV from measured or fitted values on average, usually above."}, "notes": ["The distances are means over each shared site's 6 nearest atoms.", "Our list of phases has no other structure of this formula, so none was compared."], "caution": "Some of these results are doubtful; see the notes after them.", "structure": {"cell": {"a": 6.547}, "sites": [[{"Ge": 0.257, "Sr": 0.743}, "4a", 0, 0, 0], ["Te", "4b", 0.5, 0.5, 0.5]], "relaxed_in": "r²SCAN+rVV10", "starting_structure": "one between the relaxed GeTe and SrTe, both begun in the structure of GeTe, which is a calculated one from the Materials Project"}, "values": {"band_gap_eV": null, "end_members_gaps_in_this_structure_eV": {"GeTe": 0.42, "SrTe": 2.44}, "mixing_energy_meV_per_atom": 60.9, "interaction_parameter_eV_per_shared_site": 0.638, "formation_energy_eV_per_atom": -1.46, "density_g_per_cm3": 5.0, "volume_Å3_per_atom": 35.08, "volume_above_vegards_law_percent": 3.1, "mean_nearest_neighbour_distances_Å": {"Ge–Te": 3.19, "Sr–Te": 3.31}}, "ground_state": {"method": "r²SCAN+rVV10", "program": "dft", "energy_above_hull_meV_per_atom": 74}, "notes_on_the_results": {"notes": ["Its gap in HSE06 has no value. Taken as they stand, this cell's levels give 2.43 eV, but that is 0.5 eV above the line between the end members' gaps, which may come from a distortion that they weren't free to make, or from so small a cell's lack of the clusters that would narrow it.", "By a learned potential, GeTe would distort in this structure and gain 23 meV per atom. Its energy and volume leave that out, while the alloy's cell was free to distort, so the mixing energy may be too low, and the departure from Vegard's law may be the distortion's.", "Among measured and predicted phases the hull is of SrTe (Fm-3m) and GeTe (R-3m), and lies 13 meV per atom below the end members in this structure, from which the mixing energy is taken.", "The structure is the supercell's average, in GeTe's symmetry, and the atoms lie up to 0.45 Å from its sites. A learned potential took the relaxation's first steps, and DFT finished it.", "The formation energy is relative to fcc Sr (ferromagnetic in r²SCAN+rVV10, unlike the real metal; the moments lower it by about 8 meV per atom), diamond Ge and trigonal Te."]}, "run_times": {"this_property": ["r²SCAN+rVV10 single point, 7 runs (2 atoms): from 3 s (6×6×6 k-mesh, spin-polarised) to 6 s (280 k-points) on 4 vCPUs (AMD EPYC), summing to 34 s.", "r²SCAN+rVV10 relaxation, 5 runs (2 atoms): from 3 s (7×7×7 k-mesh, 4 steps) to 7 s (4×4×4 k-mesh, 6 steps) on 4 vCPUs (AMD EPYC), summing to 26 s.", "r²SCAN+rVV10 relaxation (70 atoms, 2×2×2 k-mesh, 8 steps): 3.2 min on 16 vCPUs (AMD EPYC).", "r²SCAN+rVV10 single point with band energies, 11 runs (2 atoms): from 2 s (432 k-points, bands at 34 k-points) to 6 s (5×5×5 k-mesh, bands at 47 k-points) on 4 vCPUs (AMD EPYC), summing to 39 s.", "r²SCAN+rVV10 single point with band energies (70 atoms, 1 k-point, bands at 19 k-points): 1.9 min on 16 vCPUs (AMD EPYC).", "r²SCAN+rVV10+SOC single point with band energies, 3 runs (2 atoms): from 5 s to 6 s (both of those: 35 k-points, bands at 7 k-points) on 4 vCPUs (AMD EPYC), summing to 17 s.", "r²SCAN+rVV10+SOC single point with band energies (70 atoms, 1 k-point, bands at 2 k-points): 2.3 min on 16 vCPUs (AMD EPYC).", "The learned potential PET-MAD, first guess at the structure, which DFT may not use (2 atoms): 12 s on 4 vCPUs (AMD EPYC).", "The learned potential PET-MAD, relaxations of the shaken end members, with the choice of their supercell (70 atoms): 57 s on 4 vCPUs (AMD EPYC).", "HSE06 single point with band energies, 4 runs (2 atoms, bands at 7 k-points): from 7 s (5×5×5 k-mesh) to 10 s (7×7×7 k-mesh) on 16 vCPUs (AMD EPYC), summing to 33 s.", "icet and the learned potential PET-MAD, search for a special quasirandom structure, and its relaxation to start DFT from (70 atoms): 59 s on 4 vCPUs (AMD EPYC).", "HSE06 single point with unfolded bands (70 atoms, 1 k-point, bands at 4 k-points): 25 min on 32 vCPUs (AMD EPYC).", "Together these used 16 vCPU-hours.", "Of these, the runs added for a random alloy's supercell (methods run: r²SCAN+rVV10, a learned potential, HSE06, r²SCAN+rVV10+SOC) used 16 vCPU-hours.", "A calculation may also rest on runs that weren't added for it.", "Its runs, timed or not, include those on its pure end members."]}}